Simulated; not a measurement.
{"formula": "Zr2Pt9Sb", "space_group": "P4/mmm", "property": "electric field gradients and quadrupole couplings", "method": {"name": "r²SCAN", "program": "dft", "known_error": "These runs use's own PAW data, which differ from the ground state's."}, "notes": ["The gradients are for atoms at rest. Vzz is the tensor's principal value of largest size. A coupling is the size of eQVzz/h, for the isotope's tabulated quadrupole moment Q (Stone, IAEA, INDC(NDS)-0833, 2021). A site's number counts its element's sites in the structure's order.", "Spin–orbit coupling is left out, which can move the gradients at and beside Pt and Sb. In our tests it moved some heavy elements' by next to nothing, and Bi's in Bi₂Se₃ by over half."], "caution": "Some of these results are doubtful; see the notes after them.", "values": {"sites": {"Zr": {"Vzz_1e21_V_per_m2": -0.49, "asymmetry": 0.0, "isotope": "91Zr", "quadrupole_coupling_size_MHz": 2.08, "highest_NQR_line_MHz": 0.625}, "Pt1": {"Vzz_1e21_V_per_m2": -16.3, "asymmetry": 0.0, "Vzz_axis": "along c"}, "Pt2": {"Vzz_1e21_V_per_m2": -10.1, "asymmetry": 0.5, "Vzz_axis": "at right angles to c"}, "Pt3": {"Vzz_1e21_V_per_m2": -10.2, "asymmetry": 0.0, "Vzz_axis": "along c"}, "Pt4": {"Vzz_1e21_V_per_m2": -14.5, "asymmetry": 0.26, "Vzz_axis": "at right angles to c"}, "Sb": {"Vzz_1e21_V_per_m2": 5.92, "asymmetry": 0.0, "isotope": "121Sb", "quadrupole_coupling_size_MHz": 77.8, "highest_NQR_line_MHz": 23.3}}}, "structure": {"cell": {"a": 4.026, "c": 12.156}, "sites": [["Zr", "2g", 0, 0, 0.3348], ["Pt", "1c", 0.5, 0.5, 0], ["Pt", "2e", 0, 0.5, 0.5], ["Pt", "2h", 0.5, 0.5, 0.3348], ["Pt", "4i", 0, 0.5, 0.1725], ["Sb", "1a", 0, 0, 0]], "relaxed_in": "r²SCAN", "starting_structure": "a calculated one from the Alexandria database"}, "ground_state": {"method": "r²SCAN", "program": "dft", "energy_above_hull_meV_per_atom": 50, "magnetic_order": "none"}, "notes_on_the_results": {"notes": ["By Löwdin's projections in the DFT code, Pt1's d orbitals hold 9.10 electrons, and dxy + dx²−y² − (dxz + dyz)/2 − dz² is −0.01, with z along the axis of Vzz; Pt3's d orbitals hold 8.99 electrons, and dxy + dx²−y² − (dxz + dyz)/2 − dz² is −0.02, with z along the axis of Vzz; Pt4's d orbitals hold 9.05 electrons, and dxy + dx²−y² − (dxz + dyz)/2 − dz² is −0.02, with z along the axis of Vzz. These counts move charge from anions to cations, so they compare only between sites with like neighbours, and to about 0.03 electron. A positive imbalance makes Vzz more positive, but uneven p orbitals, which aren't counted, often outweigh it.", "The gradient at Pt1, Pt2, Pt3 and Pt4 is what is left of large parts that cancel.", "At Zr and Sb, a coarser mesh of k-points may change the gradient by up to a quarter, or by 0.04 × 10²¹ V/m² where it is small.", "We haven't compared a gradient at Pt1, Pt2, Pt3 and Pt4 with measurement, so the known error doesn't cover it."]}, "run_times": {"this_property": ["r²SCAN single point with electric field gradients (12 atoms, 968 k-points): 2.3 min on 4 vCPUs (Intel Xeon).", "r²SCAN single point with electric field gradients on a coarser k-mesh as a check (12 atoms, 432 k-points): 24 s on 4 vCPUs (Intel Xeon).", "r²SCAN single point (12 atoms, 432 k-points): 59 s on 4 vCPUs (Intel Xeon).", "Together these used 15 vCPU-minutes."]}}